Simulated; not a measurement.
{"formula": "YbThSi2O7", "space_group": "C2", "property": "effective masses", "method": {"name": "r²SCAN without spin–orbit coupling or phonons, as the bare bands' conductivity masses, averaged over each edge's carriers at 300 K", "program": "The DFT code and BoltzTraP2 26.3.1"}, "notes": ["A carrier's mass is the harmonic mean over directions.", "The distance to the next band is the least at one k-point, among the states within 0.1 eV of the edge.", "Values are capped at 50 mₑ. A heavier mass is only rough, and the interpolation's noise can make it far too light.", "In reality an actinide's 5f bands are much changed by spin–orbit coupling and by correlation, which are left out, so the figures for any edge that is made of them are only a rough guide.", "r²SCAN puts ytterbium's filled 4f states too high, so the holes here may be theirs where a real crystal's aren't.", "The remaining notes are on the crystal's structure and ground state.", "r²SCAN binds trivalent Yb too weakly, by about 0.6 eV for each Yb atom beyond its usual error, and divalent YbCl₂ by 0.4, in our tests against measurement.", "r²SCAN puts ytterbium's filled 4f states too high, so the real gap may be much wider than r²SCAN's.", "With spin–orbit coupling a gap in r²SCAN is usually too narrow, so it needn't be nearer the real one than the gap without."], "caution": "Some of these results are doubtful; see the notes after them.", "structure": {"cell": {"a": 7.041, "b": 9.212, "c": 4.797, "beta": 101.31}, "sites": [["Yb", "2a", 0, 0, 0], ["Th", "2a", 0, 0.6099, 0], ["Si", "4c", 0.2146, 0.3031, 0.4162], ["O", "2b", 0, 0.3063, 0.5], ["O", "4c", 0.1275, 0.8014, 0.2875], ["O", "4c", 0.2325, 0.4482, 0.2281], ["O", "4c", 0.2381, 0.1578, 0.2312]], "relaxed_in": "r²SCAN", "starting_structure": "a calculated one from the Alexandria database"}, "values": {"electron_mass_mₑ": 0.78, "electron_masses_by_direction_mₑ": {"at 13° from c": 0.67, "at 13° from the normal to the bc plane": 0.85, "along b": 0.87}, "electron_density_of_states_mass_mₑ": 0.81, "effective_density_of_conduction_states_at_300_K_per_cm3": 1.8e+19, "conduction_bottom_at": "Γ", "distance_to_the_next_conduction_band_eV": 0.81, "hole_mass_mₑ": "over 50", "hole_masses_by_direction_mₑ": {"at 3° from c": "over 50", "along b": "over 50", "at 3° from the normal to the bc plane": "over 50"}, "hole_density_of_states_mass_mₑ": "over 50", "valence_top_at": "Γ", "distance_to_the_next_valence_band_eV": 0.01}, "ground_state": {"method": "r²SCAN", "program": "dft", "energy_above_hull_meV_per_atom": 49, "magnetic_order": "none"}, "notes_on_the_results": {"notes": ["Holes, whose edge lies at Γ: 220 mₑ at 3° from c, 750 along b and 780 at 3° from the normal to the bc plane, with a harmonic mean of 410. Their density-of-states mass, with all bands and valleys, is 67 mₑ. At the edge's own wavevector, the next band lies 0.05 eV lower. Among the states within 0.1 eV of the edge, that vertical distance falls to about 0.01 eV.", "The gap of these bands, 0.18 eV, is well under HSE06's, 1.79, so their edges may be other states than the real ones, or have other shapes.", "The remaining notes are on the crystal's structure and ground state.", "Spin–orbit coupling takes the ground state's density of states at the Fermi level from 0.00 to 1.24 per eV per atom."], "on_the_method": {"known_error": "We have no test on bands as narrow as its holes', whose masses depend strongly on the functional, and whose real carriers often hop as small polarons."}}, "run_times": {"this_property": ["r²SCAN single point with band energies, 5 runs (11 atoms, 160 k-points): from 9 s (bands at 152 k-points) to 29 s (bands at 320 k-points) on 16 vCPUs (Intel Xeon), summing to 85 s.", "BoltzTraP2, band interpolation and Boltzmann transport (11 atoms, 8 bands, 353 irreducible k-points): 10 s on 4 vCPUs (AMD EPYC).", "Together these used 23 vCPU-minutes."]}}